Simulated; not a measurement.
{"formula": "ZrRuSn", "space_group": "P4/nmm", "property": "optical response and colour of a metal", "method": {"name": "r²SCAN", "program": "dft", "known_error": "In our tests on 21 metals, its reflectance near 633 nm missed the measured one by 4 percentage points in the median, but by 19 to 28 in copper, TiN and AuAl₂, and in an earlier test by 38 in VN."}, "notes": ["The spectrum is that of independent particles, without local fields or spin–orbit coupling. The free electrons' damping isn't calculated, but taken as 0.1 eV. The transitions between bands are smeared by 0.1 eV, and their lifetimes, which would smooth peaks and dips, are left out.", "A reflectance is a flat surface's at normal incidence, and the colour is that of its mirror reflection in daylight. They and ε are means over polarisations. The film is free-standing and has that mean ε, and the sunlight is AM1.5G. The sphere is far smaller than the wavelength, and a value for a range is a mean over photon energy. The dip is the lowest clear local minimum from 390 to 750 nm, and its place is only rough.", "The lowest plasmon is taken as the first energy at which ε₁ rises through zero with an ε₂ under 2, or under 5 if that zero is sharp. The strongest peak of energy loss can lie far higher. Over 8 eV ε₁ often grazes zero, so the plasmon can be many eV wide, and another zero could have counted. Its energy hasn't been tested against measurement."], "structure": {"origin_choice": 2, "cell": {"a": 4.32, "c": 6.564}, "sites": [["Zr", "2c", 0.25, 0.25, 0.2667], ["Ru", "2a", 0.75, 0.25, 0], ["Sn", "2c", 0.25, 0.25, 0.7399]], "relaxed_in": "r²SCAN", "starting_structure": "a calculated one from the Alexandria database"}, "values": {"unscreened_plasma_energy_of_free_electrons_eV": 3.09, "least_unscreened_plasma_energy_over_polarisations_eV": 2.91, "polarisation_of_plasmon_and_onset": "none, as they are those of the mean ε", "lowest_plasmon_eV": 16.03, "interband_onset_eV": null, "reflectance_percent": {"450 nm": 46, "550 nm": 49, "633 nm": 44, "650 nm": 43}, "permittivity_at_633_nm": {"ε1": 15, "ε2": 14}, "dip_in_reflectance": {"wavelength_nm": 450, "reflectance_percent": 46}, "interband_ε2": {"0.5 eV": 19, "0.75 eV": 19, "1 eV": 31, "1.25 eV": 16, "1.5 eV": 10, "2 eV": 15, "3 eV": 17, "5 eV": 12}, "colour_CIELAB": {"L*": 75, "a*": -6, "b*": 1, "C*": 6}, "sunlight_absorbed_by_an_opaque_piece_percent": 52, "daylight_through_a_10_nm_film_percent": 21, "width_of_hyperbolic_range_eV": 0.0, "absorption_of_a_small_sphere_in_water_um2_per_um3": {"400 to 700 nm": 9.3, "700 to 1350 nm": 5.9}, "mean_interband_ε2_from_800_to_2500_nm": 19}, "ground_state": {"method": "r²SCAN", "program": "dft", "energy_above_hull_meV_per_atom": 80, "magnetic_order": "none"}, "notes_on_the_results": {"notes": ["The free electrons' plasma energy is 3.09 eV (3.2 across c and 2.9 along c). The mean ε₁ first rises through zero at 0.62 eV, but with an ε₂ of 21 that is too damped to count as a plasmon. The lowest zero that is sharp, or has little loss, is the plasmon at 16.03 eV.", "Up to 8 eV, the mean ε₂ of the transitions between bands has local peaks of 31 at 1.0 eV and 24 at 2.4 eV. It is already over 1 at 0.3 eV, the lowest energy that is looked at, so no onset is given. A clear window, in which it stays under 1 just above the plasmon, is looked for only where the plasmon lies under 5 eV.", "At 633 nm, depending on the polarisation, it reflects 46% across c and 39% along c, a contrast of 8 points by the unrounded values.", "Between 0.5 and 5 eV, a small sphere of it in water absorbs with its most prominent peak at 1.32 eV, where its cross-section for each volume is 9.5 μm² per μm³ and ε is −0.69 + 10i for the polarisation that absorbs most. By 5 eV that cross-section has risen further, to 47. The sphere's plasmon needs ε₁ near −3.5 and a small ε₂.", "From 4.25 eV to 4.52 eV, ε₁ is negative for one polarisation and positive for another, and that is the widest of several such stretches. But to count as hyperbolic it has to be larger in size than ε₂ in both, and no such range is 0.05 eV wide. Within that stretch it comes nearest at 4.39 eV, where ε is −2.2 + 16i across c and 2.1 + 16i along c."]}, "run_times": {"this_property": ["r²SCAN single point with independent-particle optics (6 atoms, 490 k-points, 245-point k-mesh for the optics, 100 bands, k·p interpolation between the k-points): 51 s on 4 vCPUs (Intel Xeon)."]}}